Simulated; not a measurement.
{"formula": "Rh2IrZn9", "space_group": "P-1", "property": "Bader charges", "method": {"name": "r²SCAN, with Bader's analysis of the density", "program": "our DFT code", "known_error": "In our tests on over 100 crystals, our DFT code's and VASP's mean charges of an element differed by 0.01 e in the median, and by about 0.3 e at most, in perchlorates, where our DFT code's match a calculation with all the electrons."}, "notes": ["Sites are numbered by element in the order of the structure's list, and are given only where an element's atoms differ by 0.05 e or more.", "A Bader charge is not an oxidation state: in a salt it's usually smaller, and in an alloy it also counts how the atoms share the space.", "Our own script averages the atoms' charges, and gives any maximum of the density on a bond between two like atoms of a non-metal or metalloid to those atoms.", "Electrons between the atoms, as in an electride, count as an atom's unless the density has a maximum there.", "The values leave out spin–orbit coupling."], "caution": "The crystal's structure or ground state is in some doubt; see the notes after the results.", "structure": {"cell": {"a": 4.58, "b": 4.796, "c": 7.913, "alpha": 89.88, "beta": 107.08, "gamma": 97.45}, "sites": [["Rh", "2i", 0.4947, 0.2521, 0.5998], ["Ir", "1a", 0, 0, 0], ["Zn", "1g", 0, 0.5, 0.5], ["Zn", "2i", 0.003, 0.5055, 0.1627], ["Zn", "2i", 0.0108, 0.9946, 0.3383], ["Zn", "2i", 0.4906, 0.247, 0.2625], ["Zn", "2i", 0.4955, 0.2398, 0.9206]], "relaxed_in": "r²SCAN", "starting_structure": "a calculated one from the Alexandria database"}, "values": {"mean_charges_e": {"Rh": -0.66, "Ir": -1.13, "Zn": 0.27}, "charges_of_unlike_sites_e": {"Zn1": 0.23, "Zn2": 0.25, "Zn3": 0.3, "Zn4": 0.28, "Zn5": 0.28}, "mean_basin_volumes_Å3": {"Rh": 17.2, "Ir": 20.2, "Zn": 12.2}}, "ground_state": {"method": "r²SCAN", "program": "our DFT code", "energy_above_hull_meV_per_atom": 94, "magnetic_order": "none"}, "notes_on_the_results": {"notes": ["The remaining notes are on the crystal's structure and ground state.", "Started from a learned potential's guess instead, DFT relaxes the crystal into another form, with space group P2/m and 13.63 Å³ per atom, which is 44 meV per atom lower, and which the energy above the hull doesn't count."]}, "run_times": {"this_property": ["Our DFT code, r²SCAN single point with Bader charges (12 atoms, 616 k-points): 48 s on 16 vCPUs (Intel Xeon)."]}}